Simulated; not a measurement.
{"formula": "FeAlO(PO4)", "space_group": "P2_1/c", "property": "altermagnetism and spin splitting", "method": {"name": "r²SCAN+U (U = 2.5 eV on Fe)", "program": "dft", "known_error": "Its classing of a given order agreed with a second analysis for all 137 antiferromagnets in our tests, and r²SCAN overstated the largest splitting by 40% in the one metal that we set against photoemission (Yang et al., arXiv:2405.12575)."}, "notes": ["These values belong to the calculated collinear order, which may well not be the real one, and another order would have others.", "A mean splitting is over a k-mesh with points where symmetry allows no splitting, which in our tests made it typically 5% too low, and can hide most of a small one.", "The remaining notes are on the crystal's structure and ground state.", "In our tests on oxides, the gap in r²SCAN with a U missed measured ones by 0.5 eV on average, and was about as often too wide as too narrow.", "r²SCAN+U can choose the wrong magnetic order, or give one to a crystal that really has none."], "caution": "Some of these results are doubtful; see the notes after them.", "values": {"is_altermagnet": true, "largest_spin_moment_within_a_sphere_μB": 3.41, "wave_type": "d", "mean_splitting_in_the_top_1_eV_of_filled_states_eV": 0.003, "mean_splitting_in_the_bottom_1_eV_of_empty_states_eV": 0.003, "largest_splitting_in_those_filled_states_eV": 0.01, "is_clearly_below_other_sorts_of_order": false, "best_other_order_less_best_altermagnet_meV_per_magnetic_atom": 0.0}, "structure": {"cell": {"a": 7.137, "b": 10.544, "c": 5.499, "beta": 98.02}, "sites": [["Fe", "4e", 0.0178, 0.1445, 0.1064], ["Al", "4e", 0.3579, 0.174, 0.5534], ["P", "4e", 0.2218, 0.5975, 0.9316], ["O", "4e", 0.0878, 0.68, 0.0595], ["O", "4e", 0.1205, 0.5492, 0.6829], ["O", "4e", 0.2689, 0.2222, 0.2556], ["O", "4e", 0.284, 0.0172, 0.596], ["O", "4e", 0.3953, 0.6758, 0.8898]], "relaxed_in": "r²SCAN+U (U = 2.5 eV on Fe)", "starting_structure": "a calculated one from the Materials Project"}, "ground_state": {"method": "r²SCAN+U", "program": "dft", "energy_above_hull_meV_per_atom": 0, "magnetic_order": "antiferromagnetic", "kind_of_order_is_decided_in_this_method": false}, "notes_on_the_results": {"notes": ["In the calculated order, spins are parallel out to 3.26 Å, and opposed in all of the Fe–Fe pairs at 3.54 Å. The real crystal's pattern can be another.", "It is an altermagnet, of d-wave type. No translation or inversion takes one spin's atoms to the other's, but a twofold screw rotation does. So the two spins' bands are split, with a sign that changes across two surfaces through Γ. Of the orders that were searched, the best that isn't an altermagnet lies within 0.5 meV per Fe of it, which is too close to rank. That compares the best order of each sort on the structure and k-points of the search's rougher runs, and so leaves out what each gains by relaxing. Some planes of its magnetic atoms lie 6.8 Å apart, and with the spins reversed in every other period across those it would be no altermagnet. With no atom moved, that order lies within 0.5 meV per Fe of it, which is too close to rank. The energy that is given for the best other order counts that one too.", "The splittings leave out spin–orbit coupling, and are between each band and the same band of the other spin at its k-point. The largest splitting found in the top 1 eV of the filled states is 0.010 eV, between −0.02 and −0.01 eV from the valence top, at a point near k = (0.5, 0.25, −0.17). Bands are paired in order of energy, which understates a splitting where they cross. Here k is in the reciprocal axes of the conventional cell.", "The remaining notes are on the crystal's structure and ground state.", "The magnetic order is undecided, since the lowest states are too close to rank with confidence.", "The gap depends on the order: in r²SCAN+U and on the same k-points, another state, with a net moment of 4.0 μB per formula unit, has a gap that is 0.15 eV narrower."]}, "run_times": {"this_property": ["r²SCAN+U single point, 2 runs (spin-polarised): 48 s (64 atoms, 16 k-points) and 49 s (32 atoms, 32 k-points) on 16 vCPUs (AMD EPYC)."]}}